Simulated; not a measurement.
{"material": "amorphous Hf₄₉Zr₂₉Al₂₂ oxide", "nominal_atomic_percent": {"Al": 7.61, "Hf": 16.96, "O": 65.4, "Zr": 10.03}, "how_its_cells_were_made": "The learned potential PET-MAD-S 1.6 cooled 6 melts of about 100 atoms (starting temperature 4100 to 4500 K) at 91 to 99 K/ps, with its pressure corrected to DFT's, to 45% of their starting temperature, and then to 300 K in a few ps. VASP, in r²SCAN+rVV10 without spin, then relaxed each glass's atoms and volume at 0 K. Springs kept the hot anions from pairing. So fast a quench leaves more disorder than a real glass has, and the composition may really crystallise or unmix.", "cell": "Number 2 of 6. One cell's values scatter about the glass's.", "atoms_in_the_cell": {"Al": 8, "Hf": 17, "O": 66, "Zr": 10}, "structure": {"method": "A learned potential's quench, last relaxed in r²SCAN+rVV10 by our DFT code.", "cubic_cell_side_angstrom": 10.552, "positions_angstrom": {"Al": [[5.92, 8.69, 0.14], [1.22, 6.11, 2.26], [2.38, 3.97, 4.29], [0.77, 9.16, 3.55], [8.65, 1.61, 5.87], [5.79, 10.34, 2.95], [3.11, 7.44, 6.32], [7.02, 5.34, 2.49]], "Hf": [[9.15, 10.41, 10.16], [1.24, 2.28, 6.38], [7.35, 4.14, 8.17], [1.51, 2.09, 9.97], [5.17, 6.66, 8.57], [8.75, 0.18, 3.13], [7.5, 2.56, 1.04], [1.32, 7.74, 9.15], [9.36, 7.58, 1.05], [5.75, 2.05, 6.37], [6.12, 9.31, 6.11], [5.18, 5.54, 5.03], [5.58, 1.22, 9.36], [3.16, 0.07, 4.65], [10.26, 9.4, 6.59], [8.15, 7.84, 8.42], [3.31, 9.97, 8.01]], "O": [[6.09, 8.41, 7.99], [8.46, 4.06, 2.42], [9.25, 1.57, 1.53], [9.19, 2.0, 4.18], [9.99, 7.53, 7.57], [8.13, 3.71, 10.07], [5.44, 4.06, 6.46], [4.08, 4.21, 3.87], [7.25, 9.4, 3.54], [0.29, 0.28, 3.05], [1.49, 6.91, 6.24], [6.96, 4.98, 4.26], [8.71, 6.42, 10.0], [8.08, 8.58, 6.29], [0.34, 7.61, 2.75], [0.47, 3.39, 0.57], [3.39, 3.57, 1.39], [1.39, 9.59, 5.18], [1.3, 9.41, 7.92], [3.57, 6.89, 4.62], [10.3, 8.6, 10.09], [3.29, 7.88, 8.28], [6.92, 2.16, 8.14], [7.61, 8.65, 10.31], [4.11, 0.71, 2.57], [9.29, 6.05, 5.15], [6.77, 1.29, 2.69], [8.06, 6.79, 2.44], [2.64, 0.86, 6.56], [7.07, 6.16, 7.77], [5.37, 2.05, 0.56], [5.29, 7.07, 10.53], [7.8, 3.16, 6.06], [8.9, 9.82, 8.24], [2.37, 8.71, 0.08], [0.0, 1.08, 9.49], [1.83, 1.21, 1.26], [7.42, 0.88, 10.31], [3.06, 0.8, 9.59], [4.91, 9.58, 4.27], [1.12, 4.61, 3.23], [5.22, 0.23, 7.35], [10.47, 3.76, 5.73], [0.28, 6.11, 0.78], [3.79, 9.08, 6.19], [1.71, 3.09, 8.22], [5.43, 6.29, 2.61], [2.45, 4.07, 6.06], [9.1, 9.55, 1.56], [10.16, 0.98, 6.5], [5.2, 9.16, 1.7], [3.34, 5.42, 9.51], [4.88, 9.87, 9.87], [9.61, 9.17, 4.46], [4.41, 2.42, 8.08], [9.32, 4.57, 7.99], [2.92, 6.43, 1.83], [0.86, 5.77, 8.74], [6.06, 4.1, 1.63], [1.86, 2.21, 4.23], [2.56, 9.28, 2.92], [4.62, 1.72, 4.76], [7.21, 0.59, 5.72], [5.56, 4.67, 9.15], [6.2, 7.39, 5.14], [4.19, 6.07, 6.86]], "Zr": [[4.08, 7.74, 2.94], [9.98, 4.82, 9.95], [3.61, 4.17, 7.85], [4.31, 5.22, 0.73], [3.25, 10.24, 0.87], [0.51, 2.19, 2.42], [4.71, 2.63, 2.59], [0.12, 5.63, 6.74], [8.13, 7.63, 4.42], [8.83, 4.11, 4.46]]}}, "density": {"method": "The volume that VASP's r²SCAN+rVV10 gave after the learned potential's quench.", "known_error": "It was 4% from the measured density (root mean square) in 45 oxide glasses and dense films.", "g_per_cm3": 7.37}, "thermal_conductivity": {"method": "Calculated by the harmonic theory of Allen and Feldman, in r²SCAN+rVV10 without spin, by our plane-wave PAW DFT code. That relaxed the cell's atoms again at its volume, to 0.003 eV/Å, and found its force constants by perturbation theory, at 500 eV and Γ. They were interpolated to 4×4×4 wavevectors, with the long-ranged forces of the Born charges. A mode's diffusivity sums its couplings to the others by the heat flux, and we gave that sum's delta function a Gaussian's standard deviation of 1.2 meV, which is four spacings of the lower half of the modes. The modes have Bose–Einstein statistics, and the structure is frozen at every temperature. Anharmonicity, the long free paths of sound waves, any electrons' heat and a film's interfaces are left out.", "known_error": "It usually reads low, and it failed its check on films. For about 55 bulk oxide glasses at room temperature, it gave a median 0.8 of the measured value, and 0.65 to 1.1 for eight in ten. About a quarter of those were measured as diffusivities, which we multiplied by our own heat capacities. For 19 oxide and nitride films the median was 0.8 too, but that range was 0.5 to 1.6, and it predicted the changes between one laboratory's films no better than assuming none. In–Zn and In–Ga–Zn oxides read 0.45 to 0.75, and no oxide of Hf or Zr could be checked. Other temperatures are nearly unchecked, and the cold values can be much lower still, as Si₃N₄'s was at 100 K.", "at_300_k_w_per_m_k": 0.937, "along_x_y_and_z_at_300_k_w_per_m_k": [0.879, 1.01, 0.922], "by_temperature_w_per_m_k": {"100 K": 0.415, "150 K": 0.602, "200 K": 0.748, "250 K": 0.857, "300 K": 0.937, "400 K": 1.04, "500 K": 1.1, "600 K": 1.13}}, "dielectric_response": {"method": "Perturbation theory in r²SCAN+rVV10 by our DFT code, on a shifted 2×2×2 mesh, with the ions' part from the harmonic modes at Γ. One soft mode can dominate that part in a cell.", "known_error": "These weren't themselves checked against measurements. In 356 oxide cells both constants were a median 2% above those of a method in VASP, whose static constant erred by about 25% against measured oxides. That one was 1.6 to 1.8 times too high for five of nine films with much La or Zr, and only 0.4 to 0.6 of the four highest measured constants, those of Nb₂O₅, SrTa₂O₆, LaLuO₃ and a bismuth borate.", "electronic_dielectric_constant": 4.33, "static_dielectric_constant": 22.1, "mean_born_charges_e": {"Al": 3.01, "Hf": 5.0, "O": -2.42, "Zr": 5.09}}, "run_times": ["r²SCAN+rVV10 relaxation, perturbation theory with a field and Allen–Feldman sums in our DFT code (101 atoms): 833 s on 16 vCPUs (AMD EPYC)."]}